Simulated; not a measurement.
{"formula": "SrYGa4", "space_group": "I-4m2", "property": "relaxed structure and formation energy", "method": {"name": "r²SCAN", "program": "dft", "known_error": "On alloys and other crystals with few anions or none in our tests, it missed measured formation enthalpies by 0.05 eV per atom and volumes by 1.5% on average. Its competing phases and elements may have used any of our builds. Put on one zero, their energies agreed within 0.13 meV per atom in nine of ten, but about one magnetic run in fifty ended in another state."}, "notes": ["A learned potential took the relaxation's first steps, and DFT finished it. No distortion of lower symmetry was looked for, except any that an order of spins or orbitals brings, so the crystal may be unstable against one.", "The hull is built from a list of measured and predicted phases of these elements, in the same method. Most of those were relaxed by a learned potential and then loosely by DFT, which in a few left the potential's cell as it was.", "In our tests the cohesive energies of 22 transition metals missed by 0.4 eV per atom on average, and a compound carries its elements' errors in proportion.", "The states at the Fermi level are averaged over about 0.1 eV.", "A label such as Ga1 counts that element's sites, in the structure's order.", "Our list of phases has no other structure of this formula, so none was compared."], "structure": {"cell": {"a": 4.266, "c": 15.011}, "sites": [["Sr", "2a", 0, 0, 0], ["Y", "2c", 0, 0.5, 0.25], ["Ga", "4e", 0, 0, 0.4139], ["Ga", "4f", 0, 0.5, 0.6694]], "relaxed_in": "r²SCAN", "before_relaxation": {"source": "a calculated one from the Alexandria database", "space_group": "I-4m2", "cell": {"a": 4.287, "c": 15.173}, "sites": [["Sr", "2a", 0, 0, 0], ["Y", "2c", 0, 0.5, 0.25], ["Ga", "4e", 0, 0, 0.4141], ["Ga", "4f", 0, 0.5, 0.6697]]}}, "values": {"formation_energy_eV_per_atom": -0.621, "energy_above_hull_meV_per_atom": 67, "cohesive_energy_eV_per_atom": 3.5, "band_gap_eV": 0.0, "states_at_fermi_level_per_eV_per_atom": 0.51, "unenhanced_sommerfeld_coefficient_mJ_per_K2_per_mol_of_atoms": 1.2, "density_g_per_cm3": 5.54, "volume_Å3_per_atom": 22.77, "magnetic_order": "none", "dimensions_of_bonding": 3, "is_polar": false, "nearest_neighbours_Å": {"Ga–Ga": 2.42, "Y–Ga": 3.25, "Sr–Ga": 3.28}, "neighbours": {"Sr": "12 Ga (8 at 3.28 and 4 at 3.32 Å)", "Y": "12 Ga (8 at 3.25 and 4 at 3.26 Å)", "Ga1": "3 Ga (2 at 2.47 and 1 at 2.59 Å), 2 Y at 3.26 Å and 4 Sr at 3.28 Å", "Ga2": "3 Ga (1 at 2.42 and 2 at 2.47 Å), 4 Y at 3.25 Å and 2 Sr at 3.32 Å"}, "lowest_mixture_of_other_formulas": [{"formula": "SrGa2", "space_group": "P6/mmm", "share_of_atoms": 0.5, "formation_energy_eV_per_atom": -0.602, "structure_is_from": "the Materials Project"}, {"formula": "YGa2", "space_group": "P6/mmm", "share_of_atoms": 0.5, "formation_energy_eV_per_atom": -0.773, "structure_is_from": "the Materials Project"}], "energy_above_that_mixture_meV_per_atom": 67}, "notes_on_the_results": {"notes": ["The formation energy is relative to fcc Sr (ferromagnetic in r²SCAN, unlike the real metal; the moments lower that metal by about 8 meV per Sr atom), hcp Y (ferromagnetic in r²SCAN, unlike the real metal; the moments lower that metal by about 40 meV per Y atom) and α-Ga.", "No lower state came from starting with parallel or opposed spins."]}, "run_times": {"relaxation_and_ground_state": ["The learned potential PET-MAD, first guess at the structure, which DFT may not use (6 atoms): 11 s on 4 vCPUs (AMD EPYC).", "r²SCAN single point, 9 runs: from 10 s (6 atoms, 256 k-points, light settings) to 34 s (12 atoms, 128 k-points, spin-polarised, light settings) on 4 vCPUs (Intel Xeon), summing to 2.7 min.", "r²SCAN single point (12 atoms, 144 k-points, spin-polarised, light settings): 6 s on 16 vCPUs (AMD EPYC).", "r²SCAN relaxation (6 atoms, 288 k-points, 5 steps): 26 s on 4 vCPUs (Intel Xeon).", "r²SCAN relaxation (6 atoms, 800 k-points, 4 steps): 13 s on 16 vCPUs (Intel Xeon).", "r²SCAN single point with band energies (6 atoms, 400 k-points, bands at 172 k-points): 34 s on 4 vCPUs (Intel Xeon).", "Together these used 21 vCPU-minutes."]}}